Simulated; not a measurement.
{"formula": "SmRh2", "space_group": "Fd-3m", "property": "relaxed structure and ground state", "method": {"name": "PBEsol", "program": "VASP 6.6.1", "in_general": "The crystal is relaxed with density functional theory in VASP, a plane-wave PAW code, using PBEsol, a GGA functional, with spin. DFT starts from a learned potential's guess (PET-MAD or PET-OMat) where that lies near the starting structure, and from the starting structure too where the guess goes far. A few collinear magnetic orders are tried wherever a moment survives, and the relaxation keeps the starting symmetry unless such an order lowers it. All this is at 0 K, for perfectly ordered crystals, without zero-point energy, spin–orbit coupling, a Hubbard U or long-range dispersion forces. VASP gives the energies, forces and stresses, and our own optimiser moves the atoms and the cell, with the stress corrected for the finite cutoff.", "caveats": ["Holding 4f in the core can leave false steps in formation energy against La and Lu, which keep it in the valence. We haven't measured them in PBEsol. A frozen 4f shell overstates the lanthanides' contraction. In our r²SCAN tests against measured cells, insulators' volumes were typically 2% too large with Pr or Nd and 1 to 2% too small with Dy to Tm, against 0.5% too large with Y, La or Lu.", "Our PAW files hold the 4f electrons of Sm in the core, as those of a trivalent ion, so its 4f moments and levels are left out unless a method treats that shell by name."]}, "notes": ["Sm is calculated as trivalent, with its 4f electrons held in the core, so their moment and levels are left out.", "Holding 4f in the core can leave false steps in formation energy against La and Lu, which keep it in the valence. We haven't measured them in PBEsol. A frozen 4f shell overstates the lanthanides' contraction. In our r²SCAN tests against measured cells, insulators' volumes were typically 2% too large with Pr or Nd and 1 to 2% too small with Dy to Tm, against 0.5% too large with Y, La or Lu."], "values": {"volume_Å3_per_atom": 17.56, "density_g_per_cm3": 11.23, "formation_energy_eV_per_atom": -0.676, "band_gap_eV": 0.0, "magnetic_order_without_4f_moments": "none"}, "structure": {"origin_choice": 2, "cell": {"a": 7.497}, "sites": [["Sm", "8a", 0.125, 0.125, 0.125], ["Rh", "16d", 0.5, 0.5, 0.5]], "relaxed_in": "PBEsol", "starting_structure": "a measured one from the Crystallography Open Database", "before_relaxation": {"space_group": "Fd-3m", "origin_choice": 2, "cell": {"a": 7.54}, "sites": [["Sm", "8a", 0.125, 0.125, 0.125], ["Rh", "16d", 0.5, 0.5, 0.5]]}}, "measured": ["Measured at an unlisted temperature: a = 7.540 Å (Zeitschrift für Metallkunde 64, 197, 1973; COD 1538084). The relaxed volume is 1.7% smaller."], "notes_on_the_results": {"notes": ["Relaxed SmRh₂: space group Fd-3m, 6 atoms in the primitive cell, 17.56 Å³ per atom, 11.23 g/cm³", "Neighbours: Sm has 12 Rh at 3.11 Å and 4 Sm at 3.25 Å. Rh has 6 Rh at 2.65 Å and 6 Sm at 3.11 Å [icosahedron].", "Formation energy: −0.676 eV per atom, from rhombohedral Sm (space group R-3m) and fcc Rh (space group Fm-3m).", "Magnetism: no moments. No lower state came from starting with parallel spins. Sm's 4f moment is left out, since its 4f electrons are held in the core.", "Band gap (PBEsol): none, so it is a metal. The density of states at the Fermi level, averaged over about 0.1 eV, is 0.46 per eV per atom."]}, "run_times": {"this_calculation": ["The learned potential PET-OMat, first guess at the structure, which DFT may not use (6 atoms): 7 s on 4 vCPUs (AMD EPYC).", "VASP, PBEsol single point, 4 runs (6 atoms): from 21 s (4×4×4 k-mesh, spin-polarised, light settings) to 42 s (6×6×6 k-mesh, spin-polarised, light settings) on 16 vCPUs (AMD EPYC), summing to 1.9 min.", "The learned potential PET-OMat, finite-difference Hessian to precondition DFT's relaxation (6 atoms): 11 s on 4 vCPUs (AMD EPYC).", "VASP, PBEsol relaxation (6 atoms, 6×6×6 k-mesh, 3 steps): 39 s on 16 vCPUs (AMD EPYC).", "VASP, PBEsol single point with band energies (6 atoms, 432 k-points, bands at 45 k-points): 40 s on 16 vCPUs (Intel Xeon).", "Together these used 52 vCPU-minutes."]}}